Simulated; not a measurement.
{"formula": "C5H5CuIN3O2", "space_group": "P2_1/c", "property": "orbital make-up of the electronic states", "method": {"name": "r²SCAN+rVV10, with Löwdin's projections of the states", "program": "our DFT code", "known_error": "In our tests on 61 crystals, our DFT code and VASP agreed within 0.05 eV on a centre and 1 point on a share nine times in ten, but another choice of orbitals often changes a share by 10 to 60% of itself, and typically moves a centre by 0.1 eV, or by 0.3 for an early metal's d and 0.7 for a metal's p."}, "notes": ["Our DFT code projects the states on free atoms' orbitals, made orthogonal by Löwdin's method, and our own script averages over energy, so counts and shares are approximate.", "A shell's centre is the mean energy of the middle 80% of its filled states, over all its element's atoms, and its marks are the means around their 10% and 90% points. Its count includes its share of the bonds, so a formally empty shell has one too.", "Energies are from the valence-band top, and states are counted down to −12 eV. A shell may have gaps between its marks, so its centre is a mean and needn't be a level. Weight in a distant band can pull a mark far out, and the centre too.", "The shares of the highest filled and the lowest empty state are means over any states that are degenerate with them. Those within 0.3 eV can differ, since a flatter band nearby can outweigh that state.", "The rest of the states lies in shells that aren't named, such as most elements' outer s, or in no orbital, as between the atoms. Most metals' empty p shells aren't projected on, so their neighbours' counts and shares take in part of that weight.", "These states are calculated without spin–orbit coupling, which would split I 5p.", "The remaining notes are on the crystal's structure and ground state.", "r²SCAN+rVV10 puts Cu's and Ag's filled d levels too high, so such a compound's gap is typically 0.6 to 1.1 eV too narrow, and can close."], "caution": "The crystal's structure or ground state is in some doubt; see the notes after the results.", "structure": {"cell": {"a": 3.956, "b": 7.539, "c": 27.146, "beta": 87.62}, "sites": [["Cu", "4e", 0.2417, 0.0753, 0.4731], ["C", "4e", 0.0485, 0.2437, 0.8247], ["C", "4e", 0.0358, 0.0425, 0.6189], ["C", "4e", 0.1182, 0.6162, 0.1949], ["C", "4e", 0.1681, 0.2561, 0.8731], ["C", "4e", 0.1606, 0.0366, 0.6658], ["O", "4e", 0.3434, 0.1756, 0.1586], ["O", "4e", 0.478, 0.1735, 0.7232], ["N", "4e", 0.1261, 0.0935, 0.4007], ["N", "4e", 0.3249, 0.12, 0.8932], ["N", "4e", 0.3372, 0.1865, 0.6836], ["H", "4e", 0.0694, 0.1602, 0.5963], ["H", "4e", 0.0904, 0.1222, 0.8041], ["H", "4e", 0.2185, 0.6225, 0.2313], ["H", "4e", 0.3762, 0.0084, 0.8736], ["H", "4e", 0.4106, 0.1307, 0.9278], ["I", "4e", 0.2843, 0.7352, 0.489]], "relaxed_in": "r²SCAN+rVV10", "starting_structure": "a measured one from the Crystallography Open Database"}, "values": {"filled_shells": {"Cu 3d": {"electrons_per_atom": 9.8, "centre_eV": -1.62, "lower_mark_eV": -3.5, "upper_mark_eV": -0.7}, "C 2p": {"electrons_per_atom": 2.3, "centre_eV": -6.69, "lower_mark_eV": -10.3, "upper_mark_eV": -3.1}, "O 2p": {"electrons_per_atom": 4.3, "centre_eV": -5.33, "lower_mark_eV": -10.2, "upper_mark_eV": -3.3}, "N 2p": {"electrons_per_atom": 2.9, "centre_eV": -7.39, "lower_mark_eV": -10.4, "upper_mark_eV": -2.9}, "H 1s": {"electrons_per_atom": 0.5, "centre_eV": -8.14, "lower_mark_eV": -10.6, "upper_mark_eV": -5.5}, "I 5p": {"electrons_per_atom": 5.4, "centre_eV": -3.22, "lower_mark_eV": -5.0, "upper_mark_eV": -0.7}}, "shares_within_0.3_eV_of_the_valence_band_top_percent": {"I 5p": 50, "Cu 3d": 47, "N 2p": 1, "the rest": 2}, "shares_within_0.3_eV_of_the_conduction_band_bottom_percent": {"O 2p": 40, "N 2p": 34, "C 2p": 23, "the rest": 3}, "shares_of_the_highest_filled_state_percent": {"I 5p": 56, "Cu 3d": 42, "the rest": 1}, "shares_of_the_lowest_empty_state_percent": {"O 2p": 42, "N 2p": 33, "C 2p": 23, "the rest": 2}}, "ground_state": {"method": "r²SCAN+rVV10", "program": "our DFT code", "energy_above_hull_meV_per_atom": 340, "magnetic_order": "none"}, "notes_on_the_results": {"notes": ["What a shell has below the lowest energy that is counted, as in the 2s bands of N, O and F, is left out, so its count can be short. That limit may run through a band here, so the marks and centres of C 2p, O 2p, N 2p and H 1s may depend on it.", "The remaining notes are on the crystal's structure and ground state.", "Its volume ends 7% smaller than in the measured structure from which it began. The calculation leaves out thermal and zero-point expansion.", "The ground state's band edges weren't searched for again with spin–orbit coupling, so its gap with that may be too wide."]}, "run_times": {"this_property": ["Our DFT code, r²SCAN+rVV10 single point with density of states (68 atoms, 96 k-points, 336-point k-mesh for the density of states): 5.0 min on 16 vCPUs (AMD EPYC)."]}}